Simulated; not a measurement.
{"formula": "GaSb", "space_group": "F-43m", "property": "the cohesive energy", "method": {"name": "diffusion Monte Carlo on cohesion, starting from the crystal as relaxed in r²SCAN+rVV10", "program": "QMCPACK 4.4.0; Quantum ESPRESSO 7.5", "as_run": ["QMCPACK calculated the energy by diffusion Monte Carlo, with the nodes of LDA's orbitals, for the structure that r²SCAN+rVV10 relaxed, and moved no atom."], "by_quantity": ["cohesive energy: diffusion Monte Carlo"], "in_general": "Fixed-node diffusion Monte Carlo on LDA's orbitals with ccECP pseudopotentials, extrapolated from two supercells and two time steps, without vibrations or spin–orbit coupling. In our tests this set-up missed twelve simple crystals' measurements without zero-point energy (Goldzak et al., 2022) by 0.05 eV per atom on average and 0.12 at most. r²SCAN's average was 0.06. This set-up missed some compounds of Ti or later groups' metals by up to 0.8. Quantum ESPRESSO gives the crystal's orbitals and size corrections, and QMCPACK its energy. The free atoms are QMCPACK's on PySCF's orbitals, or PySCF's alone for H, Li, Be, Na and Mg. Our own scripts extrapolate the energies.", "caveats": ["In our tests, compounds of Ga, Ge, In, Sn, Pb and Bi, whose pseudopotentials have the outer d shell in the core, were bound from 0.5 eV too strongly to 1.2 too weakly for each such atom, so the cohesive energy of GaSb may be off by up to 0.60 eV per atom, beyond its error.", "Spin–orbit coupling, which is left out, lowers the free atoms by about 0.04 eV per atom, by measured or calculated levels, so the cohesive energy of GaSb is too high by up to about that much, here and in a functional alike.", "The error is that of the walks' statistics and of the extrapolation from two supercells to an endless crystal, with an allowance for the fixed nodes and the pseudopotentials. That allowance, 0.06 eV per atom, mostly cancels between two forms of one formula. But a run scatters by about 0.02, or about its statistical error where that is larger, and such scatter doesn't cancel."]}, "notes": ["QMCPACK calculated the energy by diffusion Monte Carlo, with the nodes of LDA's orbitals, for the structure that r²SCAN+rVV10 relaxed, and moved no atom.", "The error is that of the walks' statistics and of the extrapolation from two supercells to an endless crystal, with an allowance for the fixed nodes and the pseudopotentials. That allowance, 0.06 eV per atom, mostly cancels between two forms of one formula. But a run scatters by about 0.02, or about its statistical error where that is larger, and such scatter doesn't cancel. The statistical error is a chosen aim, which longer walks would lower."], "values": {"cohesive_energy_by_diffusion_Monte_Carlo_in_eV_per_atom": 2.94, "correction_by_diffusion_Monte_Carlo_to_the_cohesive_energy_in_eV_per_atom": null}, "structure": {"cell": {"a": 6.104}, "sites": [["Ga", "4a", 0, 0, 0], ["Sb", "4c", 0.25, 0.25, 0.25]], "relaxed_in": "r²SCAN+rVV10", "starting_structure": "a calculated one from the Materials Project"}, "notes_on_the_results": {"notes": ["Cohesive energy by diffusion Monte Carlo: 2.94 ± 0.07 eV per atom, from free atoms with the same pseudopotentials, without zero-point motion.", "r²SCAN+rVV10 itself gives 3.12 eV per atom. The difference, −0.18, doesn't count as a correction, since this set-up may have a larger error for such a compound.", "The walks were in supercells of 16 and 60 atoms at a time step of 0.025 Ha⁻¹, and in the smaller at 0.05 too. Their cohesive energies were first corrected in LDA, by +0.078 and −0.054 eV per atom for their k-points, and by −0.301 and −0.080 for their size, after Kwee, Zhang and Krakauer (2008). The extrapolation to an endless crystal then changes the larger's by −0.018, and that to no time step by −0.034. The walks' statistics alone give an error of 0.021. In our tests, compounds of Ga, Ge, In, Sn, Pb and Bi, whose pseudopotentials have the outer d shell in the core, were bound from 0.5 eV too strongly to 1.2 too weakly for each such atom, so the cohesive energy of GaSb may be off by up to 0.60 eV per atom, beyond its error. Spin–orbit coupling, which is left out, lowers the free atoms by about 0.04 eV per atom, by measured or calculated levels, so the cohesive energy of GaSb is too high by up to about that much, here and in a functional alike."], "on_the_method": {"uncertainty_of_the_calculation": {"cohesive energy": "0.07 eV per atom"}}}, "run_times": {"this_calculation": ["Quantum ESPRESSO, LDA ground states without and with the KZK finite-size correction (2 atoms, 6×6×6 k-mesh, 80 Ry cutoff): 7 s on 16 vCPUs (AMD EPYC)."]}}